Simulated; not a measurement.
{"formula": "FeAsO4", "space_group": "P2_1/c", "property": "magnetic ordering temperature, exchange couplings and magnons", "method": {"name": "r²SCAN+U (U = 2.5 eV on Fe) fit to collinear orders' energies, with a classical Monte Carlo", "program": "The DFT code and UppASD 6.0.2", "known_error": "On oxides and fluorides with a U it was mostly too low, and came within a quarter of the measured ordering temperature for 7 of 9 in our first test but only 1 of 11 in a second, where it gave 0.1 to 2 times the measured one, and it was far too high for a ferromagnetic iodide."}, "notes": ["These values belong to the calculated collinear order, which may well not be the real one, and another order would have others.", "The couplings are from the energies of collinear orders, with the relaxed crystal held. 21 runs were made, in cells of up to 48 atoms. The k-meshes have 16 to 36 points.", "The model leaves out anisotropy, which can hold a collinear order against a small gain.", "The Curie–Weiss temperature is much rougher than an ordering temperature, and can have the wrong sign where couplings compete.", "A coupling's neighbours are the number of such pairs that an atom of its first site has, on average.", "With the same couplings, quantum spins S would have mean-field and Curie–Weiss temperatures (S + 1)/S times as large as these classical ones.", "With a U the couplings and magnons may still be too strong. Classical spins order too low, which can hide that in the temperature.", "The remaining notes are on the crystal's structure and ground state.", "In our tests on oxides, the gap in r²SCAN with a U missed measured ones by 0.5 eV on average, and was about as often too wide as too narrow.", "r²SCAN+U can choose the wrong magnetic order, or give one to a crystal that really has none."], "caution": "Some of these results are doubtful; see the notes after them.", "values": {"neel_temperature_K": null, "mean_field_temperature_K": null, "curie_weiss_temperature_K": -168, "model_keeps_the_order": false, "magnon_bandwidth_meV": null, "mean_spins_with_what_they_induce_μB": {"Fe": 5.0}, "chief_couplings": [{"pair": "Fe–Fe", "distance_Å": 3.32, "neighbours": 1, "spins": "opposed", "J_meV": -14.5}, {"pair": "Fe–Fe", "distance_Å": 4.03, "neighbours": 1, "spins": "opposed", "J_meV": -0.16}, {"pair": "Fe–Fe", "distance_Å": 4.24, "neighbours": 2, "spins": "parallel", "J_meV": 0.41}, {"pair": "Fe–Fe", "distance_Å": 4.95, "neighbours": 1, "spins": "opposed", "J_meV": -5.2}, {"pair": "Fe–Fe", "distance_Å": 5.04, "neighbours": 2, "spins": "parallel", "J_meV": -0.28}, {"pair": "Fe–Fe", "distance_Å": 5.26, "neighbours": 2, "spins": "opposed", "J_meV": -0.8}, {"pair": "Fe–Fe", "distance_Å": 6.09, "neighbours": 2, "spins": "opposed", "J_meV": -4.6}, {"pair": "Fe–Fe", "distance_Å": 6.18, "neighbours": 2, "spins": "opposed", "J_meV": -1.6}, {"pair": "Fe–Fe", "distance_Å": 6.18, "neighbours": 1, "spins": "opposed", "J_meV": -0.8}, {"pair": "Fe–Fe", "distance_Å": 6.25, "neighbours": 2, "spins": "parallel", "J_meV": -4.5}]}, "structure": {"cell": {"a": 5.041, "b": 8.134, "c": 7.989, "beta": 113.26}, "sites": [["Fe", "4e", 0.0897, 0.0399, 0.3252], ["As", "4e", 0.349, 0.7021, 0.5746], ["O", "4e", 0.1336, 0.6257, 0.0243], ["O", "4e", 0.235, 0.5778, 0.3926], ["O", "4e", 0.3081, 0.2365, 0.367], ["O", "4e", 0.3272, 0.604, 0.7529]], "relaxed_in": "r²SCAN+U (U = 2.5 eV on Fe)", "starting_structure": "a measured one from the Crystallography Open Database"}, "ground_state": {"method": "r²SCAN+U", "program": "dft", "energy_above_hull_meV_per_atom": 0, "magnetic_order": "antiferromagnetic"}, "notes_on_the_results": {"notes": ["They are fitted to E = −Σ J e·e over pairs of unit vectors, so a positive J favours parallel spins. There are 11 couplings, out to 6.9 Å, which take in those of longer bonds. Of the couplings, 1 is too small to tell from none, and taken as none. The fit misses the energies by 0.12 meV per spin, where those energies span 35 meV per spin.", "All of one atom's couplings add up to: Fe +25.9 meV. In such a sum each counts as positive where it favours this order. In the model, parallel spins lie 35 meV per spin above this order, with the structure held.", "Cooled in UppASD, the model ends in a spiral or canted state, 3.1 meV per spin below this order. That gain is 19.5% of the cooled state's energy. In that state the Fe–Fe pairs at 4.95 Å that are opposed in this order have a mean cosine of +0.02, and the Fe–Fe pairs at 6.25 Å that are parallel in this order have a mean cosine of −0.72.", "In a classical Monte Carlo (UppASD) the cooled state orders at 72 K, against 124 K in mean field. Since that state isn't the collinear order that was calculated, neither of its temperatures is given as a value.", "The remaining notes are on the crystal's structure and ground state.", "A non-collinear magnetic order, of which none was calculated, is likely to be lower."]}, "run_times": {"this_property": ["r²SCAN+U single point, 21 runs (spin-polarised): from 18 s (24 atoms, 36 k-points) to 70 s (48 atoms, 16 k-points) on 16 vCPUs, summing to 13 min.", "UppASD, classical Heisenberg Monte Carlo temperature scan with the model's ground state (4 spins and 32 couplings per cell, supercells of some thousands of spins): 20 s on 16 vCPUs (AMD EPYC).", "Together these used 3.6 vCPU-hours."]}}